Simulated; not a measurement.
{"formula": "Ni3GeSe2S2", "space_group": "C2", "property": "band gap", "method": {"name": "HSE06, without phonons or spin–orbit coupling", "program": "dft", "known_error": "In our tests on 44 magnetic insulators of 3d metals, HSE06 missed the measured gap, mostly an edge of absorption, by 0.7 eV on average, and was usually too wide."}, "notes": ["Whether the gap is direct is judged in the zone of the magnetic cell, which is twice as large as the crystal's primitive cell and folds its bands.", "HSE06 can open a false gap in a magnetic chalcogenide, pnictide or intermetallic compound of V, Cr, Fe, Co or Ni that is really a metal, or make a real gap far too wide: in one of our tests three times the measured one.", "The remaining notes are on the crystal's structure and ground state.", "r²SCAN's large moments can open a gap in a chalcogenide or pnictide of Fe, Co or Ni that is really a metal, as FeSe is, though a real gap may also be over twice as wide.", "r²SCAN can choose the wrong magnetic order, or give one to a crystal that really has none."], "values": {"band_gap_eV": 0.86, "gap_type": "indirect", "least_direct_gap_eV": 0.9}, "structure": {"cell": {"a": 11.891, "b": 5.171, "c": 5.372, "beta": 115.61}, "sites": [["Ni", "2a", 0, 0, 0], ["Ni", "4c", 0.2483, 0.4447, 0.2158], ["Ge", "2b", 0, 0.4591, 0.5], ["Se", "4c", 0.1311, 0.7249, 0.3631], ["S", "4c", 0.1257, 0.2086, 0.8657]], "relaxed_in": "r²SCAN", "starting_structure": "a calculated one from the Open Quantum Materials Database"}, "ground_state": {"method": "r²SCAN", "program": "dft", "energy_above_hull_meV_per_atom": 84, "band_gap_eV": 0.08, "magnetic_order": "antiferromagnetic"}, "run_times": {"this_property": ["HSE06 single point with band energies, 3 runs (16 atoms, 30 k-points, spin-polarised): from 86 s (bands at 5 k-points) to 1.8 min (bands at 9 k-points) on 16 vCPUs (AMD EPYC), summing to 4.8 min.", "PBEsol+U single point, 2 runs (16 atoms, 15 k-points, spin-polarised): 12 to 20 s each on 4 vCPUs (AMD EPYC).", "PBEsol+U search for the lowest filling of the orbitals (16 atoms, 15 k-points, spin-polarised, light settings): 3.8 min on 4 vCPUs (AMD EPYC).", "Together these used 94 vCPU-minutes."]}}